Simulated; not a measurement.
{"formula": "BaSr3Mg4", "space_group": "P4/mmm", "property": "optical response and colour of a metal", "method": {"name": "r²SCAN", "program": "dft", "known_error": "In our tests on 21 metals, its reflectance near 633 nm missed the measured one by 4 percentage points in the median, but by 19 to 28 in copper, TiN and AuAl₂, and in an earlier test by 38 in VN."}, "notes": ["The spectrum is that of independent particles, without local fields or spin–orbit coupling. The free electrons' damping isn't calculated, but taken as 0.1 eV. The transitions between bands are smeared by 0.1 eV, and their lifetimes, which would smooth peaks and dips, are left out.", "A reflectance is a flat surface's at normal incidence, and the colour is that of its mirror reflection in daylight. They and ε are means over polarisations. The film is free-standing and has that mean ε, and the sunlight is AM1.5G. The sphere is far smaller than the wavelength, and a value for a range is a mean over photon energy. The dip is the lowest clear local minimum from 390 to 750 nm, and its place is only rough.", "The lowest plasmon is taken as the first energy at which ε₁ rises through zero with an ε₂ under 2, or under 5 if that zero is sharp. The strongest peak of energy loss can lie far higher."], "structure": {"cell": {"a": 4.234, "c": 17.018}, "sites": [["Ba", "1a", 0, 0, 0], ["Sr", "1b", 0, 0, 0.5], ["Sr", "2g", 0, 0, 0.2563], ["Mg", "2h", 0.5, 0.5, 0.1364], ["Mg", "2h", 0.5, 0.5, 0.3784]], "relaxed_in": "r²SCAN", "starting_structure": "a calculated one from the Alexandria database"}, "values": {"unscreened_plasma_energy_of_free_electrons_eV": 3.84, "least_unscreened_plasma_energy_over_polarisations_eV": 3.39, "polarisation_of_plasmon_and_onset": "across c", "lowest_plasmon_eV": 7.98, "interband_onset_eV": null, "reflectance_percent": {"450 nm": 56, "550 nm": 60, "633 nm": 53, "650 nm": 52}, "permittivity_at_633_nm": {"ε1": -3.5, "ε2": 13}, "dip_in_reflectance": {"wavelength_nm": 670, "reflectance_percent": 51}, "interband_ε2": {"0.5 eV": 70, "0.75 eV": 28, "1 eV": 13, "1.25 eV": 8.9, "1.5 eV": 9.2, "2 eV": 13, "3 eV": 5.4, "5 eV": 1.6}, "plasmonic_quality_−ε1/ε2_at_633_nm": 0.28, "colour_CIELAB": {"L*": 81, "a*": -5, "b*": 1, "C*": 6}, "sunlight_absorbed_by_an_opaque_piece_percent": 36, "daylight_through_a_10_nm_film_percent": 36, "width_of_hyperbolic_range_eV": 0.0, "absorption_of_a_small_sphere_in_water_um2_per_um3": {"400 to 700 nm": 32, "700 to 1350 nm": 10}, "mean_interband_ε2_from_800_to_2500_nm": 21}, "ground_state": {"method": "r²SCAN", "program": "dft", "energy_above_hull_meV_per_atom": 41, "magnetic_order": "none"}, "notes_on_the_results": {"notes": ["The free electrons' plasma energy is 3.84 eV (4.0 across c and 3.4 along c). The plasmon is given for light polarised across c, where the crystal conducts best. With the transitions between bands, the lowest plasmon lies at 7.98 eV, where that polarisation's ε₁ rises through zero and ε₂, with the free electrons' part, is 0.36. By axis, the lowest plasmons are: 7.98 eV across c and 7.96 eV along c.", "Up to 8 eV, the mean ε₂ of the transitions between bands has a local peak of 13 at 2.0 eV. For light polarised across c, the ε₂ of the transitions between bands is already over 1 at 0.3 eV, the lowest energy that is looked at, so no onset is given. A clear window, in which it stays under 1 just above the plasmon, is looked for only where the plasmon lies under 5 eV.", "Between 0.5 and 5 eV, a small sphere of it in water absorbs with its most prominent peak at 4.35 eV, where its cross-section for each volume is 211 μm² per μm³ and ε is −2.8 + 1.8i. The sphere's plasmon needs ε₁ near −3.5 and a small ε₂."]}, "run_times": {"this_property": ["r²SCAN single point with independent-particle optics (8 atoms, 200 k-points, 144 bands, k·p interpolation between the k-points): 86 s on 4 vCPUs (AMD EPYC)."]}}